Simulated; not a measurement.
{"formula": "As4O6", "space_group": "Fd-3m", "property": "relaxed structure and formation energy", "method": {"name": "r²SCAN+rVV10", "program": "dft", "known_error": "On crystals of molecules or chains in our tests, it missed measured formation enthalpies by 0.07 eV per atom and volumes by 3% on average. Its competing phases and elements may have used any of our builds. Put on one zero, their energies agreed within 0.13 meV per atom in nine of ten, but about one magnetic run in fifty ended in another state."}, "notes": ["A learned potential took the relaxation's first steps, and DFT finished it. No distortion of lower symmetry was looked for, except any that an order of spins or orbitals brings, so the crystal may be unstable against one.", "The hull is built from a list of measured and predicted phases of these elements, in the same method. Most of those were relaxed by a learned potential and then loosely by DFT, which in a few left the potential's cell as it was.", "The cohesive energy is relative to free atoms, and not to free molecules.", "The formation energy is relative to grey As and O₂ molecules.", "A real form can lie above another if it is made at high pressure or temperature. DFT can also misrank two forms, as r²SCAN puts rutile above anatase, and hcp Co above bcc.", "In a crystal of molecules, the gap in r²SCAN+rVV10 was typically 35 to 45% narrower than by G₀W₀ in our tests."], "structure": {"origin_choice": 2, "cell": {"a": 10.925}, "sites": [["As", "32e", 0.2299, 0.2299, 0.2299], ["O", "48f", 0.3018, 0.125, 0.125]], "relaxed_in": "r²SCAN+rVV10", "before_relaxation": {"source": "a measured one from the Crystallography Open Database", "space_group": "Fd-3m", "origin_choice": 2, "cell": {"a": 11.073}, "sites": [["As", "32e", 0.2278, 0.2278, 0.2278], ["O", "48f", 0.2976, 0.125, 0.125]]}}, "values": {"formation_energy_eV_per_atom": -1.292, "energy_above_hull_meV_per_atom": 8, "cohesive_energy_eV_per_atom": 4.23, "band_gap_eV": 4.52, "gap_is_direct": false, "least_direct_gap_eV": 4.58, "density_g_per_cm3": 4.03, "volume_Å3_per_atom": 16.3, "magnetic_order": "none", "dimensions_of_bonding": 0, "is_polar": false, "nearest_neighbours_Å": {"As–O": 1.8}, "neighbours": {"As": "3 O at 1.80 Å [AsO₃ trigonal pyramid]", "O": "2 As at 1.80 Å (128° apart)"}, "lowest_mixture_of_other_formulas": [{"formula": "As4O7", "space_group": "P2_1/c", "share_of_atoms": 0.943, "formation_energy_eV_per_atom": -1.244, "structure_is_by_analogy": true}, {"formula": "As", "share_of_atoms": 0.057}], "energy_above_that_mixture_meV_per_atom": -119}, "measured": ["Measured at 295 K: a = 11.073 Å (Ballirano and Maras, Zeitschrift für Kristallographie - New Crystal Structures 217, 177, 2002; COD 8100662). The relaxed volume is 4.0% smaller. In the measured cell, the relaxed fractional coordinates put every atom within 0.05 Å of its measured place.", "The measured enthalpy of formation is −1.362 eV per atom, taken here to be of the form with space group Fd-3m (quoted by OpenStax's textbook Chemistry).", "The measured melting point is 551 K (quoted by Mah, Bureau of Mines Report of Investigations 8671, 1982).", "The measured standard entropy is 21.48 J/(K·mol of atoms), at 298 K (assessed by Robie and Hemingway, U.S. Geological Survey Bulletin 2131, 1995).", "The measured linear thermal expansion is 42.7 × 10⁻⁶/K, at 303 K, by x-ray diffraction, on a polycrystal mixed with arsenic sulphides (Ballirano, American Mineralogist, 2012).", "The measured refractive index is 1.748, on a powder (Swanson and Tatge, 1953).", "A measured enthalpy of formation is usually for about 298 K, and from the elements in their standard states. It includes zero-point motion and the heat that the compound and its elements take up from 0 K, which a calculated formation energy leaves out.", "Measured: band gap 4.0 eV (senarmontite type).", "Measured: cohesive energy 4.1007 eV per atom (arsenolite, 0 K).", "Measured: density 3.89 g/cm³ (arsenolite, molecular As4O6 form).", "Measured: density 3.86 g/cm³ (arsenolite, 298 K).", "Measured: density 3.87 g/cm³ (arsenolite, 298 K, X-ray density).", "Measured: formation enthalpy -313.94 kcal/mol (octahedral crystals, 298 K).", "Measured: formation enthalpy -312.8 kcal/mol (cubic, senarmontite type, 298 K).", "Measured: formation enthalpy -1.36 eV/atom (octahedral, 298 K).", "Measured: volume 16.98 Å³/atom (diffraction).", "Measured: volume 16.97 Å³/atom (295 K, diffraction)."], "notes_on_the_results": {"notes": ["Through its 3 O, As shares corners with 3 As (As–O–As 128°).", "The strongest bonds, judged by their lengths, form separate As₄O₆ groups, and the shortest contact between those is O–O at 2.96 Å.", "The crystal lies 8 meV per atom above another structure of this formula, a measured one (COD 9009693) in space group P2_1/c, whose strongest bonds, judged by their lengths, form layers. That structure has a formation energy of −1.299 eV per atom and 15.3 Å³ per atom, and is listed with 20 atoms in its primitive cell. On its own mesh of k-points, that structure's gap is 4.2 eV in r²SCAN+rVV10.", "No moments survive from a start with parallel spins.", "The band gap is indirect, from X to a point near k = (0.36, 0, 0). The least direct gap lies at a point near k = (0.47, 0, 0). Here k is in the reciprocal axes of the conventional cell."]}, "run_times": {"relaxation_and_ground_state": ["r²SCAN+rVV10 single point (20 atoms, 3×3×3 k-mesh, spin-polarised): 9 s on 4 vCPUs (Intel Xeon 6975P-C).", "r²SCAN+rVV10 relaxation, 2 runs (20 atoms): 8 s (5×5×5 k-mesh, 2 steps) and 16 s (3×3×3 k-mesh, 6 steps) on 4 vCPUs.", "r²SCAN+rVV10 single point with band energies, 3 runs (20 atoms, 3×3×3 k-mesh): from 11 s (bands at 22 k-points) to 14 s (bands at 6 k-points) on 4 vCPUs, summing to 37 s.", "Together these used 4.7 vCPU-minutes."]}}